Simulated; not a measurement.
{"material": "amorphous GeO₂ on monolayer WS₂", "family": "amorphous insulators on monolayer channels", "design": {"channel": "WS2", "host": "Ge", "guest": null, "share": 0.3, "nitrogen": 0}, "what": "one periodic stack of amorphous GeO₂ and monolayer WS₂, with two interfaces", "formula": "W12Ge42H8O88S24", "method": "A stack is periodic, with one perfect trigonal prismatic sheet of 12 formula units between the two faces of a film of the insulator. The film was melted and quenched alone by the learned potential PET-MAD, with every mass set to 25 u, and four hydrogens on each face, which extra anions balance (two H₂O in an oxide). Restraints kept it within 21 Å, the anions apart, and each hydrogen on an anion near its face. That potential, with D3's dispersion, laid the sheet on the film and set the stack's height. Then r²SCAN+rVV10 relaxed its atoms for up to about eight steps at Γ, and r²SCAN at one other k-point lined up the sheet and the film's middle by the potentials at their atoms. The insulator's edges are medians over 6 cells of the glass alone, which PET-MAD quenched and r²SCAN relaxed. They are from PBE0 with 1/ε∞ of exact exchange, in one snapshot of PET-MAD's zero-point and 300 K vibrations. The sheet is cut from the 2H crystal, as r²SCAN+rVV10 relaxes that. Its edges are the free sheet's in HSE06, each moved as spin–orbit coupling moves r²SCAN's. The code is our DFT code, but for the crystal, the spin–orbit shifts and the glass's ε∞, which are VASP's.", "check_against_measurements": {"summary": "This method failed its check, against 20 barriers for holes by photoemission on MoS₂ and WS₂ of one or more layers. A change of insulator was 1.31 eV off (root mean square), where 0.5 was allowed and predicting no change gives 1.28. The values were 1.0 eV off, and the worst, one each of TiO₂ and ZnO, 2.5 eV. Three changes of channel on silica were 0.95 eV off, against 0.57. Six conduction edges by internal photoemission were from 0.4 eV too low to 1.4 eV too high. These figures are from before hydrogen was tethered to the anions in the melt. The channel's gap, which the barrier for electrons subtracts, is unchecked, as are the density, the permittivity and the bonds.", "properties": {}}, "caveats": ["The barriers rest on the dipoles of the film's faces, which the potential and the assumed amount of hydrogen set, and the standard errors leave that out. The potential feels no long-range field, and nothing keeps a film unpolarised. So a stack's barriers are for the film's middle, between faces whose own can differ by 2 eV. An insulator that is grown on a sheet may meet it quite differently, and its screening of the sheet's gap isn't included.", "A stack has a gap if r²SCAN gives it over 0.3 eV at its one k-point. The others are averaged in, and the mean is unsound if they are the majority.", "By our own rule, a cell is partly crystallised if its cations' strongest Bragg peak is over half a perfect crystal's. Glassy ones have 0.15 to 0.4 of it, and some lie between.", "The hybrid's gaps of these glasses can miss those of real films by about 2 eV either way. Silica's is 9.9 eV against a measured 8.9 (Afanas'ev and Stesmans, 2000).", "The quick quench leaves defects in some films, such as molecules of water, or silicon with under four anions."], "this_stack": {"electron_barrier_ev": 0.323, "hole_barrier_ev": 4.233, "r2scan_gap_at_one_k_point_ev": 1.884}, "mean_of_all_stacks": {"electron_barrier_ev": 0.341, "hole_barrier_ev": 4.214, "percent_with_a_gap": 100.0}, "partly_crystallised": false, "strongest_bragg_peak_of_the_cations": 0.208, "closest_pair_across_without_hydrogen": {"atoms": "S–O", "angstrom": 3.01}, "hydrogens_on_no_anion": 0, "quench_ps": 14.1, "structure_from_learned_potential": {"lattice_angstrom": [[10.97, 0.0, 0.0], [-5.485, 9.5, 0.0], [0.0, 0.0, 27.057]], "sites_fractional": [["W", 0.158, 0.6683, 0.0605], ["S", 0.8243, 0.3358, 0.0023], ["S", 0.8242, 0.336, 0.1172], ["W", 0.3246, 0.0017, 0.061], ["S", 0.9911, 0.6688, 0.0026], ["S", 0.9905, 0.6687, 0.1175], ["W", 0.1572, 0.1682, 0.0613], ["S", 0.8241, 0.8351, 0.0028], ["S", 0.8253, 0.836, 0.1185], ["W", 0.3242, 0.5025, 0.0614], ["S", 0.992, 0.1692, 0.0029], ["S", 0.9906, 0.1701, 0.1185], ["W", 0.4917, 0.836, 0.0613], ["S", 0.1592, 0.5022, 0.003], ["S", 0.1566, 0.5023, 0.1185], ["W", 0.4905, 0.3344, 0.061], ["S", 0.1591, 0.0029, 0.003], ["S", 0.1574, 0.0012, 0.1187], ["W", 0.6575, 0.6696, 0.061], ["S", 0.3242, 0.3352, 0.004], ["S", 0.3246, 0.3356, 0.119], ["W", 0.8245, 0.0023, 0.0607], ["S", 0.4912, 0.6692, 0.0039], ["S", 0.4911, 0.6691, 0.1192], ["W", 0.6574, 0.1681, 0.0604], ["S", 0.3251, 0.8355, 0.0031], ["S", 0.3236, 0.8346, 0.1186], ["W", 0.8235, 0.5019, 0.0601], ["S", 0.4904, 0.1681, 0.0032], ["S", 0.4916, 0.1687, 0.1187], ["W", 0.9914, 0.8362, 0.0603], ["S", 0.6553, 0.5018, 0.0034], ["S", 0.6572, 0.5024, 0.1179], ["W", 0.9914, 0.3359, 0.0604], ["S", 0.6575, 0.0015, 0.0029], ["S", 0.6588, 0.0034, 0.1187], ["O", 0.2231, 0.2941, 0.4618], ["O", 0.5942, 0.2998, 0.7053], ["Ge", 0.1965, 0.4359, 0.5877], ["Ge", 0.614, 0.0397, 0.3134], ["O", 0.085, 0.3074, 0.5481], ["Ge", 0.4507, 0.3485, 0.3603], ["Ge", 0.8344, 0.6378, 0.8559], ["Ge", 0.4813, 0.6922, 0.6083], ["O", 0.7601, 0.7381, 0.8351], ["O", 0.1759, 0.1383, 0.282], ["O", 0.8361, 0.8068, 0.5203], ["Ge", 0.8002, 0.9017, 0.652], ["Ge", 0.9993, 0.5914, 0.7692], ["O", 0.1879, 0.3634, 0.8345], ["Ge", 0.9124, 0.2126, 0.2605], ["O", 0.2082, 0.87, 0.4808], ["Ge", 0.6261, 0.1393, 0.8176], ["O", 0.3923, 0.8527, 0.7364], ["O", 0.6535, 0.5814, 0.7407], ["Ge", 0.091, 0.5316, 0.4642], ["O", 0.1908, 0.4051, 0.728], ["O", 0.306, 0.8373, 0.6308], ["O", 0.8487, 0.5502, 0.8056], ["O", 0.763, 0.0147, 0.6858], ["O", 0.9515, 0.765, 0.426], ["Ge", 0.0011, 0.0033, 0.2867], ["O", 0.3701, 0.1724, 0.3449], ["Ge", 0.3029, 0.7501, 0.6856], ["O", 0.7208, 0.4998, 0.895], ["Ge", 0.089, 0.1949, 0.5039], ["O", 0.4827, 0.7877, 0.5563], ["Ge", 0.6261, 0.6618, 0.7913], ["O", 0.7014, 0.1519, 0.7606], ["O", 0.1142, 0.5201, 0.6163], ["O", 0.9127, 0.3128, 0.6877], ["Ge", 0.3938, 0.9565, 0.4793], ["O", 0.7371, 0.1612, 0.2699], ["O", 0.7168, 0.5437, 0.6444], ["Ge", 0.4044, 0.3923, 0.4753], ["O", 0.1099, 0.0571, 0.5256], ["O", 0.8654, 0.8223, 0.6919], ["O", 0.4455, 0.8319, 0.4641], ["Ge", 0.4322, 0.1787, 0.5635], ["O", 0.1402, 0.7456, 0.7948], ["O", 0.4132, 0.3695, 0.6514], ["O", 0.0733, 0.9531, 0.7878], ["Ge", 0.2713, 0.3109, 0.6937], ["O", 0.6141, 0.4331, 0.3297], ["O", 0.6543, 0.7576, 0.6251], ["Ge", 0.793, 0.6396, 0.6985], ["O", 0.0432, 0.5279, 0.8907], ["O", 0.0429, 0.2882, 0.3074], ["O", 0.6871, 0.2279, 0.8746], ["O", 0.147, 0.6057, 0.7096], ["Ge", 0.3432, 0.5211, 0.8489], ["O", 0.712, 0.5479, 0.4748], ["O", 0.3786, 0.5249, 0.5782], ["O", 0.0709, 0.6452, 0.2356], ["O", 0.9234, 0.6018, 0.7132], ["O", 0.9576, 0.354, 0.2192], ["Ge", 0.1712, 0.0095, 0.7329], ["Ge", 0.7927, 0.4467, 0.4612], ["Ge", 0.7344, 0.3753, 0.3441], ["O", 0.9537, 0.542, 0.4932], ["O", 0.9115, 0.0555, 0.2447], ["O", 0.4346, 0.268, 0.9026], ["Ge", 0.1992, 0.9144, 0.6266], ["Ge", 0.4521, 0.8146, 0.7905], ["O", 0.7835, 0.4863, 0.2099], ["O", 0.7437, 0.2669, 0.4736], ["O", 0.1654, 0.3378, 0.6452], ["O", 0.9381, 0.9669, 0.3473], ["Ge", 0.8065, 0.7326, 0.4614], ["Ge", 0.8384, 0.1606, 0.7249], ["O", 0.3343, 0.4024, 0.3387], ["O", 0.3615, 0.5133, 0.9124], ["O", 0.5149, 0.9618, 0.8295], ["O", 0.9603, 0.1701, 0.7697], ["O", 0.9173, 0.9902, 0.6038], ["O", 0.4892, 0.5215, 0.8231], ["O", 0.449, 0.0753, 0.4304], ["O", 0.8802, 0.4516, 0.305], ["O", 0.2757, 0.9756, 0.8653], ["O", 0.7989, 0.1022, 0.3989], ["O", 0.9954, 0.434, 0.7845], ["O", 0.9125, 0.1121, 0.4855], ["Ge", 0.4691, 0.2533, 0.7518], ["O", 0.195, 0.9057, 0.374], ["Ge", 0.4088, 0.6874, 0.5022], ["O", 0.0241, 0.3652, 0.4378], ["O", 0.2955, 0.0904, 0.6073], ["O", 0.64, 0.1926, 0.3509], ["O", 0.3481, 0.0737, 0.7496], ["Ge", 0.9175, 0.4802, 0.2427], ["Ge", 0.5933, 0.3258, 0.8782], ["O", 0.8234, 0.4597, 0.3979], ["Ge", 0.1307, 0.8215, 0.2454], ["Ge", 0.5749, 0.3734, 0.6501], ["O", 0.1461, 0.6508, 0.415], ["O", 0.3356, 0.6668, 0.8258], ["Ge", 0.0882, 0.4402, 0.6766], ["Ge", 0.376, 0.0324, 0.3711], ["O", 0.5573, 0.2622, 0.8082], ["Ge", 0.7856, 0.943, 0.3786], ["O", 0.5823, 0.2797, 0.5994], ["O", 0.4868, 0.3745, 0.4231], ["O", 0.4685, 0.5764, 0.479], ["O", 0.2235, 0.5768, 0.5089], ["Ge", 0.9761, 0.9157, 0.5587], ["Ge", 0.1237, 0.868, 0.8326], ["Ge", 0.8611, 0.2132, 0.45], ["O", 0.9955, 0.7724, 0.8786], ["O", 0.6669, 0.9161, 0.3307], ["O", 0.0519, 0.8268, 0.5881], ["Ge", 0.2101, 0.3115, 0.2925], ["O", 0.9948, 0.8496, 0.2624], ["O", 0.457, 0.0516, 0.5337], ["O", 0.3709, 0.3364, 0.7499], ["O", 0.7292, 0.8078, 0.4231], ["O", 0.3944, 0.6658, 0.6648], ["O", 0.2689, 0.4094, 0.2376], ["O", 0.4222, 0.3048, 0.5264], ["O", 0.521, 0.9174, 0.2498], ["O", 0.1439, 0.8816, 0.6888], ["O", 0.2951, 0.9366, 0.2323], ["Ge", 0.0875, 0.3445, 0.7834], ["O", 0.5926, 0.7928, 0.7715], ["Ge", 0.1215, 0.7957, 0.4246], ["O", 0.1451, 0.1299, 0.6991], ["O", 0.4357, 0.9476, 0.3324], ["H", 0.4309, 0.9187, 0.2433], ["H", 0.4909, 0.8231, 0.2613], ["H", 0.7036, 0.3933, 0.2056], ["H", 0.3072, 0.37, 0.2147], ["H", 0.2988, 0.0714, 0.8738], ["H", 0.3899, 0.4427, 0.9171], ["H", 0.0593, 0.5993, 0.9148], ["H", 0.9665, 0.4421, 0.9038]]}, "structure_after_r2scan": {"lattice_angstrom": [[10.97, 0.0, 0.0], [-5.485, 9.5, 0.0], [0.0, 0.0, 27.057]], "sites_fractional": [["W", 0.1436, 0.6702, 0.0638], ["S", 0.8093, 0.3366, 0.0057], ["S", 0.8096, 0.3368, 0.1212], ["W", 0.3099, 0.0032, 0.0644], ["S", 0.9763, 0.6703, 0.0058], ["S", 0.9768, 0.6703, 0.1215], ["W", 0.1425, 0.1693, 0.0644], ["S", 0.8096, 0.8366, 0.0061], ["S", 0.8105, 0.8371, 0.1223], ["W", 0.3103, 0.5042, 0.0642], ["S", 0.9767, 0.1697, 0.0061], ["S", 0.9763, 0.1709, 0.1222], ["W", 0.4769, 0.8371, 0.0646], ["S", 0.1443, 0.5037, 0.0059], ["S", 0.143, 0.5037, 0.1219], ["W", 0.4765, 0.336, 0.0644], ["S", 0.1438, 0.0037, 0.0061], ["S", 0.1428, 0.0026, 0.1225], ["W", 0.6431, 0.6704, 0.0645], ["S", 0.3097, 0.336, 0.0069], ["S", 0.3093, 0.3365, 0.1221], ["W", 0.81, 0.0035, 0.0642], ["S", 0.4774, 0.6715, 0.0067], ["S", 0.4767, 0.6703, 0.1227], ["W", 0.6429, 0.1696, 0.064], ["S", 0.3108, 0.8374, 0.0061], ["S", 0.3093, 0.836, 0.1223], ["W", 0.8093, 0.5034, 0.0638], ["S", 0.4762, 0.1695, 0.0063], ["S", 0.4769, 0.1695, 0.1225], ["W", 0.9768, 0.8371, 0.0639], ["S", 0.6415, 0.503, 0.0063], ["S", 0.6429, 0.5032, 0.1219], ["W", 0.9768, 0.337, 0.0638], ["S", 0.6431, 0.003, 0.0062], ["S", 0.644, 0.0041, 0.1224], ["O", 0.2264, 0.2921, 0.4588], ["O", 0.5996, 0.2985, 0.702], ["Ge", 0.2027, 0.4356, 0.5859], ["Ge", 0.6127, 0.0316, 0.3132], ["O", 0.0919, 0.3066, 0.5463], ["Ge", 0.4519, 0.345, 0.3587], ["Ge", 0.8462, 0.6373, 0.8567], ["Ge", 0.488, 0.6926, 0.6061], ["O", 0.7718, 0.7377, 0.834], ["O", 0.1787, 0.1419, 0.2799], ["O", 0.8453, 0.8043, 0.5189], ["Ge", 0.8087, 0.9023, 0.6503], ["Ge", 0.0047, 0.5925, 0.7682], ["O", 0.1968, 0.366, 0.8327], ["Ge", 0.9136, 0.2117, 0.2617], ["O", 0.2045, 0.8626, 0.4794], ["Ge", 0.6341, 0.1419, 0.8155], ["O", 0.4036, 0.8533, 0.7357], ["O", 0.6594, 0.5802, 0.7388], ["Ge", 0.0916, 0.5283, 0.463], ["O", 0.1996, 0.4082, 0.7262], ["O", 0.3176, 0.8433, 0.6308], ["O", 0.8544, 0.552, 0.8041], ["O", 0.7744, 0.0184, 0.6833], ["O", 0.95, 0.7552, 0.4231], ["Ge", 0.0053, 0.0055, 0.2875], ["O", 0.3656, 0.1674, 0.3449], ["Ge", 0.3133, 0.7524, 0.6849], ["O", 0.7202, 0.5018, 0.8938], ["Ge", 0.0938, 0.1939, 0.5016], ["O", 0.4874, 0.7864, 0.5539], ["Ge", 0.6379, 0.6617, 0.7907], ["O", 0.7081, 0.1522, 0.758], ["O", 0.1207, 0.5206, 0.6139], ["O", 0.9209, 0.3153, 0.686], ["Ge", 0.3902, 0.9535, 0.4785], ["O", 0.74, 0.1613, 0.2726], ["O", 0.7241, 0.5449, 0.6425], ["Ge", 0.4072, 0.3921, 0.4728], ["O", 0.1175, 0.0572, 0.5232], ["O", 0.87, 0.8211, 0.6907], ["O", 0.4448, 0.8316, 0.4626], ["Ge", 0.433, 0.1796, 0.562], ["O", 0.1474, 0.7465, 0.7929], ["O", 0.4199, 0.3729, 0.6495], ["O", 0.078, 0.9526, 0.7851], ["Ge", 0.2772, 0.3117, 0.6919], ["O", 0.6152, 0.4269, 0.3282], ["O", 0.6623, 0.7616, 0.622], ["Ge", 0.7994, 0.6386, 0.6971], ["O", 0.0005, 0.5204, 0.8881], ["O", 0.0448, 0.2867, 0.3086], ["O", 0.697, 0.2348, 0.8715], ["O", 0.1557, 0.6087, 0.7073], ["Ge", 0.3548, 0.5212, 0.8477], ["O", 0.7133, 0.5452, 0.4753], ["O", 0.3848, 0.5254, 0.5762], ["O", 0.0815, 0.6459, 0.2416], ["O", 0.9296, 0.6003, 0.7115], ["O", 0.9607, 0.3548, 0.2209], ["Ge", 0.1751, 0.0098, 0.7303], ["Ge", 0.7921, 0.4421, 0.4619], ["Ge", 0.7327, 0.3667, 0.3441], ["O", 0.9553, 0.5394, 0.4924], ["O", 0.9109, 0.0533, 0.2461], ["O", 0.4353, 0.2649, 0.8983], ["Ge", 0.2069, 0.9156, 0.6253], ["Ge", 0.4643, 0.8154, 0.7899], ["O", 0.7984, 0.5062, 0.2138], ["O", 0.7444, 0.263, 0.476], ["O", 0.1721, 0.3392, 0.6433], ["O", 0.9472, 0.9752, 0.3492], ["Ge", 0.81, 0.7291, 0.4601], ["Ge", 0.847, 0.1629, 0.7231], ["O", 0.3357, 0.4008, 0.3395], ["O", 0.3665, 0.5137, 0.9113], ["O", 0.5293, 0.9638, 0.8283], ["O", 0.969, 0.1732, 0.768], ["O", 0.9284, 0.9882, 0.6024], ["O", 0.4985, 0.5196, 0.8211], ["O", 0.4447, 0.0757, 0.431], ["O", 0.8826, 0.4452, 0.3072], ["O", 0.2906, 0.9822, 0.8583], ["O", 0.7954, 0.0985, 0.3995], ["O", 0.0035, 0.4361, 0.7826], ["O", 0.9156, 0.109, 0.4851], ["Ge", 0.4747, 0.2512, 0.7488], ["O", 0.1966, 0.9019, 0.3724], ["Ge", 0.4105, 0.6867, 0.5], ["O", 0.0238, 0.36, 0.4383], ["O", 0.2993, 0.0932, 0.607], ["O", 0.6315, 0.1841, 0.3508], ["O", 0.3534, 0.072, 0.7442], ["Ge", 0.9238, 0.4825, 0.2451], ["Ge", 0.5974, 0.3277, 0.8765], ["O", 0.8191, 0.4485, 0.3987], ["Ge", 0.1352, 0.821, 0.2511], ["Ge", 0.5809, 0.3751, 0.6477], ["O", 0.1466, 0.6452, 0.4133], ["O", 0.3466, 0.6676, 0.8249], ["Ge", 0.0961, 0.4434, 0.6747], ["Ge", 0.3791, 0.0307, 0.3704], ["O", 0.5614, 0.2598, 0.8051], ["Ge", 0.79, 0.943, 0.3786], ["O", 0.586, 0.2823, 0.5961], ["O", 0.4926, 0.375, 0.4215], ["O", 0.47, 0.5761, 0.4763], ["O", 0.2258, 0.575, 0.5074], ["Ge", 0.986, 0.9147, 0.5566], ["Ge", 0.1318, 0.8707, 0.8303], ["Ge", 0.86, 0.209, 0.4507], ["O", 0.0066, 0.7792, 0.8771], ["O", 0.6722, 0.9127, 0.3303], ["O", 0.0642, 0.8267, 0.5849], ["Ge", 0.2132, 0.3145, 0.2922], ["O", 0.9975, 0.8487, 0.266], ["O", 0.4513, 0.0468, 0.5334], ["O", 0.3753, 0.3333, 0.748], ["O", 0.7333, 0.8072, 0.4232], ["O", 0.4021, 0.6667, 0.6627], ["O", 0.2868, 0.4232, 0.2408], ["O", 0.4217, 0.3052, 0.5251], ["O", 0.5212, 0.9242, 0.2505], ["O", 0.1446, 0.8805, 0.6863], ["O", 0.3008, 0.9397, 0.2409], ["Ge", 0.0965, 0.3477, 0.7817], ["O", 0.6038, 0.7926, 0.7705], ["Ge", 0.1217, 0.7903, 0.4222], ["O", 0.149, 0.1309, 0.6968], ["O", 0.4382, 0.9368, 0.3365], ["H", 0.4249, 0.9195, 0.246], ["H", 0.4994, 0.828, 0.2554], ["H", 0.7034, 0.4298, 0.219], ["H", 0.2587, 0.3731, 0.2096], ["H", 0.3089, 0.0731, 0.8716], ["H", 0.386, 0.4373, 0.9177], ["H", 0.0526, 0.5681, 0.9174], ["H", 0.9378, 0.4243, 0.8981]]}, "definitions": "The barrier for holes is the channel's valence edge less the insulator's, and that for electrons is the insulator's conduction edge less the channel's. By our own rule, the glass's valence edge passes over one filled level for every 20 anions, which in oxides usually puts it 0.2 to 0.7 eV under the highest, and with nitrogen can put it further. Its conduction edge passes over up to as many empty levels that are spread over fewer than ten atoms.", "run_times": ["r²SCAN and HSE06 on the channel in our DFT code, 2 runs (3 to 12 atoms): 22 to 28 s each on 16 vCPUs (AMD EPYC, Intel Xeon).", "melt, quench and vibrations of the glass with PET-MAD, 6 runs (114 atoms): 2,234 to 2,953 s each on 4 vCPUs (AMD EPYC).", "r²SCAN relaxation of the glass in our DFT code, 6 runs (114 atoms): 148 to 634 s each on 16 vCPUs (AMD EPYC, Intel Xeon).", "levels of the glass in our DFT code, once with HSE06 and twice with dielectric-dependent PBE0, 6 runs (114 atoms): 408 to 4,064 s each on 16 vCPUs (AMD EPYC, Intel Xeon).", "melt and quench of the film with PET-MAD, 16 runs (138 atoms): 2,166 to 3,931 s each on 4 vCPUs (AMD EPYC).", "relaxation of the sheet on the film with PET-MAD and D3, 16 runs (174 atoms): 243 to 944 s each on 4 vCPUs (AMD EPYC, Intel Xeon).", "r²SCAN+rVV10 relaxation of the stack in our DFT code, 16 runs (174 atoms): 64 to 378 s each on 16 vCPUs (AMD EPYC, Intel Xeon)."]}